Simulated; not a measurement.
{"formula": "La10Ru2Br15", "space_group": "P-1", "property": "relaxed structure and formation energy", "method": {"name": "r²SCAN+rVV10", "program": "dft", "known_error": "On compounds with a large volume per atom in our tests, it missed measured formation enthalpies by 0.06 eV per atom and volumes by 1.7% on average. Its competing phases and elements may have used any of our builds. Put on one zero, their energies agreed within 0.13 meV per atom in nine of ten, but about one magnetic run in fifty ended in another state."}, "notes": ["A learned potential took the relaxation's first steps, and DFT finished it. No distortion of lower symmetry was looked for, except any that an order of spins or orbitals brings, so the crystal may be unstable against one.", "The hull is built from a list of measured and predicted phases of these elements, in the same method. Most of those were relaxed by a learned potential and then loosely by DFT, which in a few left the potential's cell as it was.", "In our tests the cohesive energies of 22 transition metals missed by 0.4 eV per atom on average, and a compound carries its elements' errors in proportion.", "A label such as La1 counts that element's sites, in the structure's order.", "The formation energy is relative to double hcp La, hcp Ru and solid Br₂.", "Our list of phases has no other structure of this formula, so none was compared.", "Its gap is called direct or indirect in the zone of the magnetic cell, which is twice as large as the crystal's primitive cell and folds its bands.", "r²SCAN+rVV10 can choose the wrong magnetic order, or give one to a crystal that really has none."], "caution": "Some of these results are doubtful; see the notes after them.", "values": {"formation_energy_eV_per_atom": -1.815, "energy_above_hull_meV_per_atom": 12, "cohesive_energy_eV_per_atom": 4.7, "band_gap_eV": 0.38, "gap_is_direct": true, "least_direct_gap_eV": 0.38, "density_g_per_cm3": 4.97, "volume_Å3_per_atom": 34.53, "magnetic_order": "antiferromagnetic", "kind_of_order_is_decided_in_this_method": true, "net_moment_μB_per_formula_unit": 0.0, "dimensions_of_bonding": 3, "is_polar": false, "nearest_neighbours_Å": {"La–Ru": 2.75, "La–Br": 3.01}, "neighbours": {"La1 and La3": "1 Ru at 2.75 Å, 5 Br at 3.01 to 3.17 Å and 4 La at 3.96 to 4.11 Å", "La2": "2 Ru at 2.90 and 2.94 Å, 4 Br (1 at 3.11, 1 at 3.13 and 2 at 3.16 Å) and 7 La at 3.92 to 4.11 Å", "La4": "1 Ru at 2.79 Å and 5 Br at 3.04 to 3.16 Å", "La5": "1 Ru at 2.88 Å, 5 Br at 3.09 to 3.19 Å and 5 La (3 at 3.98, 1 at 4.04 and 1 at 4.07 Å)", "Ru": "6 La at 2.75 to 2.94 Å [octahedron, angles 84 to 93°]", "Br1 and Br5": "4 La at 3.12 to 3.18 Å", "Br2 and Br8": "3 La at 3.04 to 3.19 Å", "Br3, Br4, Br6 and Br7": "3 La at 3.01 to 3.17 Å"}, "lowest_mixture_of_other_formulas": [{"formula": "La3RuBr3", "space_group": "P2_1/m", "share_of_atoms": 0.518, "formation_energy_eV_per_atom": -1.527, "structure_is_by_analogy": true}, {"formula": "La2Br5", "space_group": "P2_1/m", "share_of_atoms": 0.432, "formation_energy_eV_per_atom": -2.213, "structure_is_from": "the Materials Project"}, {"formula": "LaBr", "space_group": "P6_3/mmc", "share_of_atoms": 0.049, "formation_energy_eV_per_atom": -1.605, "structure_is_by_analogy": true}], "energy_above_that_mixture_meV_per_atom": 12}, "structure": {"cell": {"a": 9.618, "b": 10.253, "c": 11.318, "alpha": 91.1, "beta": 65.53, "gamma": 69.35}, "sites": [["La", "2i", 0.1915, 0.423, 0.2818], ["La", "2i", 0.261, 0.0829, 0.0502], ["La", "2i", 0.3238, 0.7367, 0.8136], ["La", "2i", 0.4073, 0.0367, 0.3367], ["La", "2i", 0.4723, 0.679, 0.0959], ["Ru", "2i", 0.4657, 0.1811, 0.127], ["Br", "1a", 0, 0, 0], ["Br", "2i", 0.065, 0.6508, 0.7642], ["Br", "2i", 0.1149, 0.2976, 0.5303], ["Br", "2i", 0.1647, 0.9365, 0.2944], ["Br", "2i", 0.2001, 0.6006, 0.0605], ["Br", "2i", 0.2972, 0.2449, 0.8164], ["Br", "2i", 0.3549, 0.8913, 0.5866], ["Br", "2i", 0.4005, 0.5447, 0.3562]], "relaxed_in": "r²SCAN+rVV10", "before_relaxation": {"source": "a guess, made by putting other elements into another crystal's structure, and relaxing or resizing it with learned potentials", "space_group": "P-1", "cell": {"a": 9.652, "b": 10.773, "c": 11.36, "alpha": 89.85, "beta": 65.74, "gamma": 68.72}, "sites": [["La", "2i", 0.181, 0.4254, 0.2801], ["La", "2i", 0.2541, 0.0882, 0.0535], ["La", "2i", 0.3246, 0.7454, 0.8167], ["La", "2i", 0.4048, 0.0503, 0.3346], ["La", "2i", 0.4732, 0.7034, 0.0924], ["Ru", "2i", 0.4679, 0.1812, 0.1208], ["Br", "1a", 0, 0, 0], ["Br", "2i", 0.0642, 0.6534, 0.7779], ["Br", "2i", 0.1118, 0.3051, 0.5284], ["Br", "2i", 0.171, 0.9414, 0.2937], ["Br", "2i", 0.2408, 0.5851, 0.0496], ["Br", "2i", 0.3057, 0.229, 0.8101], ["Br", "2i", 0.3601, 0.8895, 0.5809], ["Br", "2i", 0.4085, 0.536, 0.3304]]}}, "notes_on_the_results": {"notes": ["Through its 4 to 5 Br, each La shares edges with 1 to 4 La, and corners with 4 to 8 La (La–Br–La 78 to 180°). That count leaves out Ru.", "The La₃RuBr₃ in the mixture lies 11 meV per atom below a measured form, which is in space group I4_132 (COD 4330783).", "In r²SCAN+rVV10, a gap as narrow as this crystal's is often half the real one, or less."]}, "run_times": {"relaxation_and_ground_state": ["The learned potential PET-MAD, first guess at the structure, which DFT may not use (27 atoms): 13 s on 4 vCPUs (AMD EPYC).", "r²SCAN+rVV10 single point, 36 runs: from 16 s (27 atoms, 3×3×3 k-mesh, light settings) to 4.2 min (27 atoms, 3×3×3 k-mesh, spin-polarised, light settings) on 16 vCPUs (Intel Xeon), summing to 49 min.", "r²SCAN+rVV10 relaxation, 8 runs: from 60 s (27 atoms, 48 k-points, 7 steps) to 12 min (54 atoms, 24 k-points, spin-polarised, 15 steps) on 16 vCPUs, summing to 38 min.", "r²SCAN+rVV10 single point with band energies, 3 runs (54 atoms, 24 k-points, spin-polarised): from 5.9 min (bands at 15 k-points) to 18 min (bands at 95 k-points) on 16 vCPUs (Intel Xeon), summing to 31 min.", "Together these used 32 vCPU-hours."]}}